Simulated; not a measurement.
{"title": "Ga(C₂H₅)₃(g) → Ga(C₂H₅)₂* + C₂H₅*, at the two atoms of one dimer (bare As and bare As) on GaAs(001)-c(4×4)β", "sort": "dissociative adsorption", "process": "epitaxy on GaAs from the vapour, or its doping, pretreatment or contamination", "equation": "Ga(C₂H₅)₃(g) → Ga(C₂H₅)₂* + C₂H₅*", "surface": "GaAs(001)-c(4×4)β: blocks of three As dimers on a whole layer of As. It is clean. The site is the two atoms of one dimer (As and As), which are bare. That dimer is the middle one of its block. In the equation, * marks a group on the surface.", "molecules": ["triethylgallium"], "series": [{"series": "dissociative adsorption, as the reaction changes (crystal: GaAs; face: (001)-c(4×4)β; cover of the other sites: none; at the two atoms of one dimer (bare As and bare As))", "what_changes": "the reaction", "here": "Ga(C₂H₅)₃(g) → Ga(C₂H₅)₂* + C₂H₅*"}, {"series": "dissociative adsorption, as the crystal changes (reaction: Ga(C₂H₅)₃(g) → Ga(C₂H₅)₂* + C₂H₅*; face: (001)-c(4×4)β; cover of the other sites: none; at the two atoms of one dimer (bare As and bare As))", "what_changes": "the crystal", "here": "GaAs"}, {"series": "dissociative adsorption, as the face changes (reaction: Ga(C₂H₅)₃(g) → Ga(C₂H₅)₂* + C₂H₅*; crystal: GaAs; cover of the other sites: none)", "what_changes": "the face", "here": "(001)-c(4×4)β, at the two atoms of one dimer (bare As and bare As)"}], "method": {"slab": "The slab has 8 atomic layers, and was built at the bulk's r²SCAN+rVV10 lattice constants. Its lowest two layers are held, as is the underside's ending of H on three dangling bonds in four. The top's reconstruction and cover were chosen, and weren't tested against others. For this record DFT relaxed all but the 28 held atoms of the slab's 74 (Ga₂₄As₃₈H₁₂), in a periodic cell of 11.30 by 11.30 Å at 90° (1.28 nm²) that is 27.5 Å high.", "dft": "Plane-wave PAW DFT in our DFT code, with a cutoff of 510 eV (around which the plane waves fade out), a 2×2 mesh of k-points shifted from Γ by 0.5 and 0.5 of a step, Gaussian smearing of 0.02 eV and a dipole correction. Each gas is one molecule in a box, at the same cutoff. Structures were converged on r²SCAN+rVV10's own forces, to 0.03 eV/Å unless a doubt says otherwise, by our optimiser, in which a learned potential only chooses the next point. Each energy is then a single point with a search for lower electronic states, magnetic ones included. The values in HSE06-D3(BJ), rev-vdW-DF2 and RPBE are such single points on r²SCAN+rVV10's structures, and not those methods' own minima or saddles. RPBE has no dispersion term, so can put a state that dispersion binds, as it does a large adsorbed molecule, far too high.", "search": "Paths were searched with the potential PET-MAD (PET-MAD-S 1.6, learned from r²SCAN without spin), with D3(BJ) added. From 2 choices of reacting atoms it relaxed 129 poses with the bonds half made, tried to climb from 18 of them to saddles, and drove the bonds from 10 other starts, and found 14 paths, repeats included. 4 of the lowest paths were then tried in DFT. The record gives one that runs downhill from the gas if there is one, and otherwise the lowest, preferring those without side reactions. Each saddle has a negative curvature in DFT, and was followed down on both sides. A lower path, or another reaction altogether, may exist. Any barrier between the gas and the path's start wasn't searched for in DFT.", "zero_point_terms": "They are harmonic, from the vibrations of 20 atoms at and around the reacting bonds, with all the others held. Each is for r²SCAN+rVV10's own states, and needn't suit a method whose value is between others. None is given for a value whose free molecule isn't wholly among those atoms.", "warnings": "The optimiser's points go through the program's interface for dynamics, which can warn of a trajectory's energy whenever the search jumps to an unrelated structure. A real change of electronic state at a given structure shows against its single point, and is then listed as a doubt."}, "known_errors": ["This sort of step missed our check against measurements. Against 3 measured activation energies of hydrides' and HCl's sticking on Si(001) and Ge(001), with zero-point terms added and the lowest of our mechanisms for each, r²SCAN+rVV10 was off by 0.33 eV on average (98% of their mean size), and too low in each. On the same structures the error was 0.26 eV (77%) in HSE06-D3(BJ), 0.21 eV (62%) in rev-vdW-DF2, 0.19 eV (57%) in RPBE. An apparent activation energy of sticking is only a rough measure of the saddle's energy from the gas.", "In 94 random steps of this kind, a second search with two to four times the tries found a path more than 0.1 eV lower, or one with no barrier, in 6, where barriers averaged 1.0 eV. Six slower ones hadn't ended, and neither search can find a mechanism that wasn't among its routes.", "On our structures, mostly of non-metals, VASP's single points repeated 133 of r²SCAN+rVV10's barriers to 0.008 eV on average (1% of their mean size), and 159 reaction energies to 0.012 eV (1%). A finer k-mesh moved such values by under 0.01 eV on average (under 1%), and by 0.17 eV at most.", "Energies are electronic ones, extrapolated to no smearing, with no zero-point, thermal or entropy terms and no spin–orbit coupling. They hold for this slab and coverage, and the slab's size wasn't varied for this case."], "reacting_bonds": {"site_and_mechanism": "Ga(C₂H₅)₂ goes to a surface As atom and C₂H₅ to the other", "bonds_to_form": ["Ga75–As6", "C76–As4"], "bonds_to_break": ["Ga75–C76"], "bonds_free_to_break_or_stay": ["As4–As6"]}, "outcome": "One saddle was found on the path.", "values": [{"quantity": "barrier", "definition": "The energy of the saddle less that of the adsorbed complex. The path itself starts 0.03 eV above the latter, and no barrier between those two was calculated.", "eV": {"r²SCAN+rVV10": 1.32, "HSE06-D3(BJ)": 1.37, "rev-vdW-DF2": 1.36, "RPBE": 1.64}, "agreement": "The slab's 3 methods with dispersion span 0.05 eV, or 4% of r²SCAN+rVV10's value.", "zero_point_term_to_add_eV": {"r²SCAN+rVV10": 0.01}}, {"quantity": "saddle's energy from the gas", "definition": "The energy of the saddle less that of the reactants apart. It's negative where the saddle lies below the gas's level.", "eV": {"r²SCAN+rVV10": 0.5, "HSE06-D3(BJ)": 0.35, "rev-vdW-DF2": 0.63, "RPBE": 2.04}, "agreement": "The slab's 3 methods with dispersion agree on the sign, and span 0.28 eV, or 56% of r²SCAN+rVV10's value. RPBE, without dispersion, has the same sign as r²SCAN+rVV10."}, {"quantity": "reverse barrier", "definition": "The energy of the saddle less that of the path's end.", "eV": {"r²SCAN+rVV10": 2.06, "HSE06-D3(BJ)": 2.2, "rev-vdW-DF2": 1.88, "RPBE": 1.91}, "agreement": "The slab's 3 methods with dispersion span 0.32 eV, or 16% of r²SCAN+rVV10's value.", "zero_point_term_to_add_eV": {"r²SCAN+rVV10": -0.04}}, {"quantity": "largest rise", "definition": "Each method's own largest rise from one state to a later one, between the reactants and the products, among the states that it calculated. In r²SCAN+rVV10 it's from the adsorbed complex to the saddle.", "eV": {"r²SCAN+rVV10": 1.32, "HSE06-D3(BJ)": 1.37, "rev-vdW-DF2": 1.36, "RPBE": 2.04}, "agreement": "The slab's 3 methods with dispersion span 0.05 eV, or 4% of r²SCAN+rVV10's value.", "zero_point_term_to_add_eV": {"r²SCAN+rVV10": 0.01}}, {"quantity": "adsorption energy", "definition": "The energy of the adsorbed complex less that of the reactants apart. It's negative where the gas binds, before it reacts. Only places near the reacting sites were searched.", "eV": {"r²SCAN+rVV10": -0.82, "HSE06-D3(BJ)": -1.02, "rev-vdW-DF2": -0.72, "RPBE": 0.4}, "agreement": "The slab's 3 methods with dispersion agree on the sign, and span 0.30 eV, or 37% of r²SCAN+rVV10's value. RPBE, without dispersion, has the opposite sign to r²SCAN+rVV10."}, {"quantity": "reaction energy", "definition": "The energy of the path's end less that of the reactants apart. It's negative where the step releases energy. The product is the minimum in which this path ends, and may not be the lowest.", "eV": {"r²SCAN+rVV10": -1.56, "HSE06-D3(BJ)": -1.85, "rev-vdW-DF2": -1.24, "RPBE": 0.13}, "agreement": "The slab's 3 methods with dispersion agree on the sign, and span 0.61 eV, or 39% of r²SCAN+rVV10's value. RPBE, without dispersion, has the opposite sign to r²SCAN+rVV10."}], "rate_constants": {"about": "log₁₀ of rates in s⁻¹ over one saddle at one site, by harmonic transition-state theory. Each takes its method's energies, and r²SCAN+rVV10's quantum vibrations of the atoms that the zero-point terms cover, with those under 50 cm⁻¹ raised to that. The spread is that of the methods with dispersion. It isn't the whole error, since tunnelling, other paths, anharmonic motion and the other atoms' entropy are left out. None is given where a barrier is too low for the theory, or from a molecule that the method binds by under 3kT. They haven't been checked against measurements, and aren't rates of growth or etching.", "tables": [{"of": "From the adsorbed complex over the saddle. The molecule can desorb instead, so this doesn't rank gases by how readily they react.", "rates": [{"celsius": 400, "log10_per_second": {"r²SCAN+rVV10": 2.1, "HSE06-D3(BJ)": 1.7, "rev-vdW-DF2": 1.8, "RPBE": null}, "spread_in_decades": 0.4}, {"celsius": 550, "log10_per_second": {"r²SCAN+rVV10": 3.9, "HSE06-D3(BJ)": 3.6, "rev-vdW-DF2": 3.7, "RPBE": null}, "spread_in_decades": 0.3}, {"celsius": 700, "log10_per_second": {"r²SCAN+rVV10": 5.2, "HSE06-D3(BJ)": 4.9, "rev-vdW-DF2": 5.0, "RPBE": null}, "spread_in_decades": 0.3}]}, {"of": "Backwards from the path's end over the saddle.", "rates": [{"celsius": 400, "log10_per_second": {"r²SCAN+rVV10": -2.5, "HSE06-D3(BJ)": -3.5, "rev-vdW-DF2": -1.1, "RPBE": -1.3}, "spread_in_decades": 2.4}, {"celsius": 550, "log10_per_second": {"r²SCAN+rVV10": 0.3, "HSE06-D3(BJ)": -0.5, "rev-vdW-DF2": 1.5, "RPBE": 1.3}, "spread_in_decades": 2.0}, {"celsius": 700, "log10_per_second": {"r²SCAN+rVV10": 2.3, "HSE06-D3(BJ)": 1.5, "rev-vdW-DF2": 3.2, "RPBE": 3.1}, "spread_in_decades": 1.7}]}]}, "states": {"about": "All of these are r²SCAN+rVV10's, unless a key names another method. An atom's number is its place in the cell, and a bonded neighbour is any atom within about 1.3 times the sum of the covalent radii, which at a saddle can be a mere contact. Energies count from the surface before the step, with any arriving gas far away. An imaginary wavenumber is from DFT's curvature along a direction that the optimiser's model gave, so its size is a lower limit. Bader's charges are left out where their basins were doubtful, and on a slab with covalent bonds between like atoms, where their signs can mislead. Löwdin's are on another scale, and are too positive by the electrons that their orbitals miss, as their mean shows. A slab's gap and edges are those of the whole thin slab at its k-points, surface states and underside included, so they aren't the material's own. Those points omit Γ, so they can overstate even the slab's gap, and serve only to compare states. Where a molecule has no bound empty level, its LUMO is a state of its box. The dipole is the whole cell's, and is positive where its positive end is on top.", "in_order": [{"state": "the surface before the step", "is": "a minimum", "lengths_Å": {"As4–As6": 2.57}, "bonded_neighbours_Å": {"As4": "As10 2.50, As11 2.50, As6 2.57", "As6": "As12 2.50, As14 2.50, As4 2.57"}, "loewdin_charges_e": {"As4": 0.08, "As6": 0.08, "mean of all atoms": 0.03}, "gap_eV": {"r²SCAN+rVV10": 1.23, "HSE06-D3(BJ)": 1.66}, "band_edges_from_the_vacuum_eV": {"r²SCAN+rVV10": {"highest_filled": -5.29, "lowest_empty": -4.06}, "HSE06-D3(BJ)": {"highest_filled": -5.51, "lowest_empty": -3.84}}, "dipole_e_Å": -0.42}, {"state": "the arriving gas", "is": "a molecule of GaC₆H₁₅", "lengths_Å": {"Ga75–C76": 1.97}, "bonded_neighbours_Å": {"Ga75": "C83 1.97, C76 1.97, C90 1.97", "C76": "H81 1.09, H82 1.10, C77 1.53, Ga75 1.97"}, "loewdin_charges_e": {"Ga75": 0.89, "C76": -0.57, "mean of all atoms": 0.03}, "homo_lumo_gap_eV": {"r²SCAN+rVV10": 4.66, "HSE06-D3(BJ)": 5.38}}, {"state": "the adsorbed complex", "is": "a minimum off the path, the lowest that was found with the gas whole, which may lie at another site", "energy_eV": -0.82, "lengths_Å": {"Ga75–C76": 1.99, "Ga75–As6": 2.73, "H88–As8": 2.96}, "bonded_neighbours_Å": {"As6": "As12 2.49, As14 2.49, As4 2.56, Ga75 2.73", "As8": "Ga17 2.45, Ga16 2.45, As2 2.47", "Ga75": "C90 1.99, C76 1.99, C83 1.99, As6 2.73", "C76": "H82 1.09, H81 1.10, C77 1.53, Ga75 1.99", "H88": "C83 1.10"}, "loewdin_charges_e": {"As6": 0.18, "As8": -0.06, "Ga75": 0.65, "C76": -0.54, "H88": 0.17, "mean of all atoms": 0.03}, "gap_eV": {"r²SCAN+rVV10": 1.19, "HSE06-D3(BJ)": 1.63}, "dipole_e_Å": -0.49}, {"state": "the path's start", "is": "a minimum", "energy_eV": -0.78, "lengths_Å": {"Ga75–As6": 4.32, "C76–As4": 3.45, "Ga75–C76": 1.99, "As4–As6": 2.55}, "other_bonds_since_the_reactants": "As4–Ga75 formed"}, {"state": "the saddle", "is": "a saddle", "energy_eV": 0.5, "lengths_Å": {"Ga75–As6": 4.13, "C76–As4": 2.32, "Ga75–C76": 2.46, "As4–As6": 2.89}, "angles_deg": {"C76–Ga75–As6": 100, "As4–As6–Ga75": 35, "Ga75–C76–As4": 60, "As6–As4–C76": 165}, "imaginary_wavenumber_per_cm": 197, "bonded_neighbours_Å": {"As4": "C76 2.32, Ga75 2.41, As11 2.50, As10 2.52, As6 2.89", "As6": "As14 2.45, As12 2.46, As4 2.89", "Ga75": "C90 1.96, C83 1.97, C76 2.46, As4 2.41", "C76": "H81 1.09, H82 1.09, C77 1.53, As4 2.32, Ga75 2.46"}, "loewdin_charges_e": {"As4": 0.28, "As6": -0.16, "Ga75": 0.69, "C76": -0.46, "mean of all atoms": 0.03}, "gap_eV": {"r²SCAN+rVV10": 0.8, "HSE06-D3(BJ)": 1.16}, "dipole_e_Å": 0.14, "other_bonds_since_the_reactants": "As4–Ga75 formed"}, {"state": "the path's end", "is": "a minimum", "energy_eV": -1.56, "lengths_Å": {"Ga75–As6": 2.5, "C76–As4": 1.97, "Ga75–C76": 3.86, "As4–As6": 4.04}, "bonded_neighbours_Å": {"As4": "C76 1.97, As11 2.48, As10 2.48, Ga75 2.59", "As6": "As14 2.48, As12 2.49, Ga75 2.50", "Ga75": "C83 1.99, C90 1.99, As6 2.50, As4 2.59", "C76": "H82 1.09, H81 1.09, C77 1.52, As4 1.97"}, "loewdin_charges_e": {"As4": 0.38, "As6": -0.03, "Ga75": 0.39, "C76": -0.39, "mean of all atoms": 0.03}, "gap_eV": {"r²SCAN+rVV10": 1.27, "HSE06-D3(BJ)": 1.72}, "dipole_e_Å": -0.11, "other_bonds_since_the_reactants": "As4–Ga75 formed"}]}, "structures": {"about": "Positions in Å of the reacting groups and the atoms that hold them, with the vacuum along +z. The slab is periodic in its plane, so two bonded atoms may be printed a cell apart. The minima and saddles are r²SCAN+rVV10's.", "the path's start": "As4 6.24 6.24 16.67; As6 8.05 8.04 16.74; As10 7.20 4.38 15.29; As11 4.39 7.19 15.29; As12 9.82 7.05 15.29; As14 7.06 9.82 15.28; Ga75 5.26 5.80 19.16; C76 3.52 5.13 18.47; C77 2.71 4.37 19.52; H78 1.78 3.97 19.11; H79 3.28 3.52 19.92; H80 2.45 5.01 20.37; H81 2.93 5.97 18.08; H82 3.71 4.47 17.62; C83 5.39 7.69 19.80; C84 4.15 8.09 20.59; H85 4.18 9.13 20.92; H86 3.24 7.96 19.99; H87 4.03 7.47 21.48; H88 6.29 7.81 20.41; H89 5.52 8.37 18.95; C90 6.62 4.49 19.77; C91 8.01 5.10 19.99; H92 8.75 4.36 20.30; H93 8.39 5.58 19.08; H94 7.98 5.88 20.76; H95 6.26 4.04 20.70; H96 6.67 3.66 19.05", "the saddle": "As4 6.01 6.08 16.75; As6 8.08 8.09 16.69; As10 7.21 4.34 15.37; As11 4.32 7.22 15.31; As12 9.86 7.12 15.29; As14 7.12 9.85 15.28; Ga75 5.60 5.85 19.11; C76 4.40 4.55 17.41; C77 4.52 3.41 18.41; H78 3.71 2.69 18.24; H79 5.47 2.86 18.29; H80 4.45 3.72 19.46; H81 3.49 5.14 17.56; H82 4.31 4.12 16.41; C83 4.15 6.89 19.94; C84 2.71 6.52 19.60; H85 2.01 7.08 20.22; H86 2.46 6.75 18.56; H87 2.50 5.46 19.75; H88 4.33 6.76 21.01; H89 4.33 7.94 19.72; C90 7.10 4.87 19.92; C91 8.35 5.73 20.08; H92 9.16 5.17 20.55; H93 8.72 6.08 19.11; H94 8.17 6.62 20.69; H95 6.75 4.52 20.90; H96 7.31 3.99 19.32", "the path's end": "As4 5.87 5.86 16.73; As6 8.71 8.74 16.84; As10 7.16 4.31 15.29; As11 4.32 7.15 15.29; As12 9.86 7.12 15.34; As14 7.11 9.87 15.32; Ga75 7.29 7.32 18.33; C76 4.63 4.61 17.62; C77 5.36 3.67 18.56; H78 4.64 3.00 19.04; H79 6.08 3.05 18.03; H80 5.90 4.22 19.34; H81 3.91 5.25 18.14; H82 4.09 4.07 16.85; C83 6.00 8.32 19.46; C84 4.93 7.43 20.10; H85 4.39 7.94 20.90; H86 4.19 7.12 19.36; H87 5.36 6.52 20.53; H88 6.64 8.75 20.23; H89 5.53 9.17 18.95; C90 8.42 6.11 19.44; C91 9.58 6.91 20.04; H92 10.17 6.30 20.74; H93 10.27 7.26 19.27; H94 9.23 7.79 20.59; H95 7.77 5.73 20.23; H96 8.79 5.24 18.90"}, "run_times": ["relaxations with the learned potential PET-MAD and D3(BJ) (74 atoms): 26 s on 8 vCPUs (AMD EPYC).", "search for the step's paths with the learned potential PET-MAD and D3(BJ) (96 atoms): 2,073 s on 16 vCPUs (AMD EPYC).", "r²SCAN+rVV10 relaxation in our DFT code, with the learned potential PET-MAD choosing the steps, 4 runs (74 to 96 atoms): 61 to 271 s each on 16 vCPUs (AMD EPYC, AMD EPYC 9755, Intel Xeon).", "r²SCAN+rVV10 single point in our DFT code, with a search for lower electronic states, 7 runs (74 to 96 atoms): 113 to 641 s each on 16 vCPUs (AMD EPYC, Intel Xeon).", "r²SCAN+rVV10 relaxation of a molecule in our DFT code, with the learned potential PET-MAD choosing the steps (22 atoms): 70 s on 8 vCPUs (AMD EPYC).", "r²SCAN+rVV10 single point of a molecule in our DFT code, with a search for lower electronic states (22 atoms): 33 s on 8 vCPUs (AMD EPYC).", "r²SCAN+rVV10 search for saddles and their ends in our DFT code, with the learned potential PET-MAD choosing the steps (96 atoms): 3,494 s on 16 vCPUs (AMD EPYC 9755).", "rev-vdW-DF2 single point of a molecule in our DFT code, with a search for lower electronic states (22 atoms): 21 s on 8 vCPUs (AMD EPYC).", "RPBE single point of a molecule in our DFT code, with a search for lower electronic states (22 atoms): 14 s on 8 vCPUs (AMD EPYC).", "HSE06-D3(BJ) single point of a molecule in our DFT code, with a search for lower electronic states (22 atoms): 16 s on one H200.", "rev-vdW-DF2 single point in our DFT code, with a search for lower electronic states (74 atoms): 330 s on 16 vCPUs (AMD EPYC 9755).", "RPBE single point in our DFT code, with a search for lower electronic states (74 atoms): 81 s on 16 vCPUs (AMD EPYC).", "HSE06-D3(BJ) single point in our DFT code, with a search for lower electronic states (74 atoms): 681 s on 16 vCPUs (AMD EPYC).", "rev-vdW-DF2 single points on 3 structures in our DFT code, with a search for lower electronic states (96 atoms): 1,185 s on 16 vCPUs (Intel Xeon).", "RPBE single points on 3 structures in our DFT code, with a search for lower electronic states (96 atoms): 305 s on 16 vCPUs (AMD EPYC).", "HSE06-D3(BJ) single points on 3 structures in our DFT code, with a search for lower electronic states (96 atoms): 2,709 s on 16 vCPUs (AMD EPYC).", "r²SCAN+rVV10 force constants by finite differences in our DFT code, 4 runs (74 to 96 atoms): 542 to 2,851 s each on 16 vCPUs (AMD EPYC).", "r²SCAN+rVV10 force constants by finite differences in our DFT code (22 atoms): 732 s on 8 vCPUs (AMD EPYC)."]}